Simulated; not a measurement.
{"step": "CH3N* → CH2N* + H*", "face": "IrAl(110)", "about": "Part of a network of reactions for the thermal atomic layer deposition of IrAl on itself. The slab was cut from the crystal at rev-vdW-DF2's lattice (a = 3.006 Å), and is 6.5 Å thick, with its lowest 50% of atoms held and Al and Ir outermost. In rev-vdW-DF2 it had the lowest surface energy, by only 1 to 3%, of 8 endings of 5 low-index faces that aren't polar, each in its smallest cell, at chemical potentials midway between those of the film's equilibria with its two neighbouring solids. In rev-vdW-DF2's tests of this slab with Cl, CO and an adatom, a finer k-mesh than the energies' moved an energy of adsorption by up to 0.04 eV (2.2%), a wider cell (where the site was the same) by 0.02 eV (1.0%), and more held layers by 0.08 eV (4.1%), where the percentages are of those energies' mean size.", "method": "Plane-wave PAW DFT in our DFT code. rev-vdW-DF2 made the structures and vibrations, from starts that learned potentials proposed, and r²SCAN+rVV10, optB88-vdW and RPBE are single points on those structures. optB88-vdW is close kin to rev-vdW-DF2, so their agreement shows little, and RPBE has no dispersion, so it binds large fragments too weakly. A star marks what is adsorbed. Each fragment is alone in its cell on a clean face, where a film that grows is crowded and rough. Energies are electronic, with no zero-point energy unless they say so. The slab is Al32Ir32, with its lowest 32 atoms held, in a cell of 1.02 nm² by 22.5 Å, with a dipole correction. Its k-mesh is 2×2 shifted for structures and 3×3 for energies, which are extrapolated from a Gaussian smearing of 0.2 eV. Each energy had a search for lower electronic states. rev-vdW-DF2's also tested for a magnet, and the other methods have spin only where it found one. Wavenumbers are with the slab held still, so by the reduced mass the stretch of a bond to one of its atoms is too low, by up to about half where that atom is much the lighter. Reactants and products are each at their lowest found, and apart, from runs that aren't among those timed here. Atoms count as bonded within 1.22 times the sum of their covalent radii plus 0.1 Å, and hollows of different stacking aren't told apart.", "search": "The learned potential PET-MAD began 18 scans and 40 guesses with the bonds half made, and refined the lowest, which it also tried at 24 other places. Another learned potential climbed from 32 copies of the lowest tops. DFT tried 3 of the lowest paths, and a lower one may exist. Moves between sites and conformers are taken to be faster than the step. One calculator jumped between all these structures, which is the likely cause of any warning on its trajectory's energy.", "known_errors": ["Against 15 barriers of small molecules on Ru, Rh, Ir and NiAl, derived from measurements (three are those of functionals that match molecular beams, one of them RPBE), the mean absolute error was 0.41 eV (46% of the mean size) in rev-vdW-DF2, 0.50 (55%) in r²SCAN+rVV10, 0.35 (39%) in optB88-vdW and 0.16 (18%) in RPBE. On average rev-vdW-DF2 put the 7 from the gas 0.56 eV (77%) too low, the 5 splittings on the surface 0.29 eV (31%) too low and the 3 recombinations 0.28 eV (22%) too high. In rev-vdW-DF2, 29 differences between them of over 0.2 eV (0.87 on average) were 58% off, and 86% had the right sign. So rev-vdW-DF2 missed our pass mark (0.2 eV and 25%, with differences under 50% off and 85% right in sign). RPBE met it. Trends between faces are barely tested. No measured case had a halogen, a precursor or a large ligand, or was on Mo or a silicide.", "A random 162 steps were searched again on PET-MAD alone, about three times as hard and from another seed. In rev-vdW-DF2 its top was over 0.1 eV lower (about 14% of a typical barrier) in 24, and that much higher in 11. Only 10 of the lower ones were converged saddles that lead to the products, and those were at most 0.5 eV lower.", "As a test of the program alone, VASP made r²SCAN+rVV10 single points on the same structures for 1099 steps of smaller fragments without spin. Its barriers differed from our DFT code's by a mean 0.004 eV (0.6% of their mean size), and by at most 0.03."], "outcome": "The top is a saddle that was converged on DFT's forces, with a negative curvature along its mode. DFT relaxations from its two sides gave the structures before and after it. Those could stop at 0.05 eV/Å, so either may be a shelf and no true minimum.", "top_above_the_reactants_eV": {"rev-vdW-DF2": 0.82, "r²SCAN+rVV10": 0.74, "optB88-vdW": 0.88, "RPBE": 0.89, "range": "0.15 eV, 18% of their mean size (0.14 eV without RPBE)"}, "reaction_energy_eV": {"rev-vdW-DF2": -0.26, "r²SCAN+rVV10": -0.39, "optB88-vdW": -0.17, "RPBE": -0.16, "range": "0.23 eV, 94% of their mean size (0.22 eV without RPBE)", "signs": "agree"}, "rates": {"about": "By transition-state theory, at kT/h over the highest in free energy of the top and the two sides, with no tunnelling, diffusion or count of equivalent paths. Where two fragments meet, a constant is per site, and is to be multiplied by both coverages. The adsorbate's atoms vibrate harmonically on a rigid slab, with imaginary modes and those under 50 cm⁻¹ raised to that, which understates the entropy of what is loosely bound.", "°C": [200, 300, 400], "forward": {"rev-vdW-DF2_zero_point_change_to_the_top_eV": -0.14, "rev-vdW-DF2_prefactor_over_the_top_at_300_°C_per_s": "3.8e+12", "log10_rate_constant_per_s": {"rev-vdW-DF2": [5.2, 6.6, 7.5], "r²SCAN+rVV10": [6.1, 7.3, 8.1], "optB88-vdW": [4.6, 6.0, 7.0], "RPBE": [4.5, 6.0, 7.0], "range": [1.6, 1.3, 1.1], "range_without_RPBE": [1.5, 1.3, 1.1]}}, "backward": {"rev-vdW-DF2_zero_point_change_to_the_top_eV": -0.01, "rev-vdW-DF2_prefactor_over_the_top_at_300_°C_per_s": "3.1e+12", "log10_rate_constant_per_s": {"rev-vdW-DF2": [1.0, 3.0, 4.4], "r²SCAN+rVV10": [0.5, 2.6, 4.1], "optB88-vdW": [1.3, 3.2, 4.6], "RPBE": [1.4, 3.3, 4.7], "range": [0.9, 0.7, 0.6], "range_without_RPBE": [0.8, 0.6, 0.5]}}}, "in_rev-vdW-DF2": {"apart": {"CH3N*": "N to 1 Al and 2 Ir", "CH2N*": "C to 1 Ir; N to 1 Al and 2 Ir", "H*": "H to 1 Ir"}, "along_the_path": {"before": {"eV_against_the_top_on_the_structures_mesh": -0.78, "parting_C1–H2_Å": 1.1, "bonded": "N to 2 Al and 1 Ir"}, "top": {"eV_against_the_top_on_the_structures_mesh": 0.0, "parting_C1–H2_Å": 1.4, "bonded": "C to 1 Ir; H to 1 Ir; N to 2 Al and 1 Ir"}, "after": {"eV_against_the_top_on_the_structures_mesh": -0.39, "parting_C1–H2_Å": 2.28, "bonded": "C to 1 Ir; H to 1 Ir; N to 2 Al and 1 Ir"}}, "at_the_top": {"bonds_to_the_slab_Å": {"C1–Ir(s)": [2.31], "H2–Ir(s)": [1.74], "N5–Al(s)": [1.97, 1.97], "N5–Ir(s)": [2.15]}, "own_bonds_Å": {"C1–H2": 1.4, "C1–H3": 1.1, "C1–H4": 1.1, "C1–N5": 1.4}, "bader_charge_e": -1.07, "bader_charges_e": {"C1": 0.34, "H2": -0.04, "H3": 0.07, "H4": 0.07, "N5": -1.51}, "work_function_eV": {"clean": 5.22, "with_it": 4.57}, "d_band_centre_of_the_bonded_atoms_when_clean_eV": -1.69, "largest_move_of_a_slab_atom_Å": 0.13, "wavenumbers_cm-1": "564i 191 269 363 399 445 577 964 1161 1170 1197 1423 1746 2945 3034", "structure_Å": "C1 0.00 0.00 2.04; H2 -1.03 0.73 1.44; H3 0.41 0.85 2.61; H4 -0.66 -0.67 2.61; N5 0.87 -0.62 1.13; Ir(s) -0.52 0.37 -0.18; Al(s) 2.25 0.29 0.06; Al(s) 0.47 -2.22 0.06"}}, "run_times": ["a search for a fragment's poses with the learned potential PET-MAD (69 atoms): 111 s on 16 vCPUs (AMD EPYC).", "a search for a step's saddles with the learned potential PET-MAD (69 atoms): 462 s on 16 vCPUs (AMD EPYC).", "rev-vdW-DF2 search for a saddle and its ends in our DFT code, with the learned potential PET-MAD choosing the steps, 2 runs (69 atoms): 252 to 3,220 s each on 16 vCPUs (AMD EPYC, Intel Xeon).", "rev-vdW-DF2 relaxation of a slab in our DFT code (64 atoms): 18 s on 16 vCPUs (AMD EPYC).", "rev-vdW-DF2 single point on a slab in our DFT code, with a search for lower electronic states, 3 runs (64 to 69 atoms): 18 to 259 s each on 16 vCPUs (AMD EPYC).", "r²SCAN+rVV10 single point on a slab in our DFT code, with a search for lower electronic states, 2 runs (64 to 69 atoms): 67 to 111 s each on 16 vCPUs (AMD EPYC).", "optB88-vdW single point on a slab in our DFT code, with a search for lower electronic states, 2 runs (64 to 69 atoms): 24 to 30 s each on 16 vCPUs (AMD EPYC).", "RPBE single point on a slab in our DFT code, with a search for lower electronic states, 2 runs (64 to 69 atoms): 18 to 24 s each on 16 vCPUs (AMD EPYC).", "searches for saddles and their ends with a learned potential, and not DFT (69 atoms): 7 s on one shared H100.", "rev-vdW-DF2 force constants of an adsorbate by finite differences in our DFT code (69 atoms): 268 s on 16 vCPUs (AMD EPYC)."]}